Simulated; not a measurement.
{"compound": "Ga(C8H20N3)Cl2", "formula": "C8H20Cl2GaN3", "g_per_mol": 298.9, "ligands_with_charges_guessed_from_their_bond_lengths": {"C8H20N3": "CN(C)CC[N-]CCN(C)C, bound by 3 N", "Cl": "[Cl-], bound by 1 Cl"}, "crystal": "The start is a measured structure (at 173 K, Luo et al., 2006, doi:10.1039/b607164c; COD 7007542). Some of its sites were disordered, and only one of each was kept. As it's used here, it's in P2_1/c and is made of molecules, with 4 C8H20Cl2GaN3 in a primitive cell.", "method": "Plane-wave PAW DFT in VASP 6.6.1, at 520 eV, without spin–orbit coupling. rev-vdW-DF2 relaxed the crystal, with its cell and in its starting symmetry unless a mode at Γ proved clearly unstable, and the free molecule. r²SCAN-D4, r²SCAN+rVV10 and, in all but the dearest crystals, PBE0-D4 are single points on those structures. The compound is taken to stay this crystal and to evaporate whole: melting, other crystal forms, the loss of a ligand and decomposition weren't calculated, so a value doesn't show that it can be sublimed. Each molecule is in a cube that keeps it over 9 Å from its images, with a dipole correction. The crystal's k-mesh is 2×2×2 for its energies, in a primitive cell of 9.4×10.1×13.7 Å, and repeats over at least 10.5 Å for its relaxation. PBE0's exact exchange is cut off at 7 Å in both phases. No larger or smaller molecule was tried in the vapour. Its vibrations weren't calculated, so it has no vapour pressure, and the crystal's stability is untested.", "known_errors": ["In a check against measurements, rev-vdW-DF2 met our marks for enthalpies and temperatures, but missed our mark for changes between like compounds. They're mostly halides, carbonyls, cyclopentadienyls and β-diketonates, with no amide or alkoxide. Some vibrations, single points and gases' shapes were redone after its first scores.", "On 69 measured crystals the enthalpy's mean error was 13% in rev-vdW-DF2, 13% in r²SCAN-D4, 19% in r²SCAN+rVV10 and 11% in PBE0-D4, with biases of +8%, +3%, +17% and +3%. Part of that is the measurements', as two of one compound differ by 13% on average, in the 39 that have several. In rev-vdW-DF2 the change between 92 like pairs was off by 14 kJ/mol (81% of its mean size), with the right sign in 40 of the 53 changes of 10 kJ/mol or more.", "On 29, the kelvins at which a measured pressure is reached were off by 8%, 12%, 8% and 12%, in that order of methods, and the pressures by a mean 1.0, 1.6, 1.0 and 1.7 powers of ten. For the 16 metal-organics, hypothetical packings included, log10 of the calculated pressure over the measured one averaged +1.2, +1.9, +0.1 and +2.4, and 9 M(acac)3's entropies of sublimation were 12 to 20% too high, which r²SCAN+rVV10's high enthalpies offset.", "Hypothetical packings were off by 24% in 25 enthalpies and 15% in 6 temperatures, in rev-vdW-DF2. The worst temperature, ZrBr4's, was off by -44%.", "A second DFT program, our DFT code, repeated 44 early crystals' static energies on the same structures. It differed by a mean 1.5% in r²SCAN+rVV10, but was always lower in rev-vdW-DF2: by 4 to 7% for compounds with carbon, and by up to 18% for halides.", "In small crystals, 680 eV (six tested) or finer grids (five) moved the static energies by 0.6% at most. Another 3 Å on the least vacuum and the mesh's least repeat (eleven) moved them by up to 0.3%, or 2% in SbI3. A larger cell for the vibrations moved six crystals' entropies by up to 1.6%, and their lowest optical modes by up to 7%, but in 39 whose first cell had forces of over 0.04 eV/Å it moved the entropy by up to 6%, and in 17 of those a low mode by 10 to 58%. ", "For a random 30 early molecules of over 35 atoms, a longer search of the gas's shapes, from another seed, gained at most 0.6 kJ/mol (0.3% of the static energy). "], "spin": {"net_unpaired_electrons": "0", "about": "No other spin of the crystal's own molecule was calculated."}, "sublimation": [{"change": "Ga(C8H20N3)Cl2, crystal → Ga(C8H20N3)Cl2, gas", "static_energy_kJ_per_mol": {"rev-vdW-DF2": 104.8, "r²SCAN-D4": 97.1, "r²SCAN+rVV10": 109.0, "PBE0-D4": 93.5, "range": "15.5 kJ/mol, 15% of their mean size"}, "enthalpy_at_298_K_kJ_per_mol_guessed_as_2RT_less": {"rev-vdW-DF2": 99.9, "r²SCAN-D4": 92.2, "r²SCAN+rVV10": 104.1, "PBE0-D4": 88.6, "range": "15.5 kJ/mol, 16% of their mean size"}}], "parts_of_the_first_static_energy_kJ_per_mol": {"parting_the_rigid_molecules_in_rev-vdW-DF2": 108.9, "their_relaxing_in_the_gas_in_rev-vdW-DF2": -4.1, "the_D4_term_of_r²SCAN-D4": 57.8, "the_D4_term_of_PBE0-D4": 93.1}, "in_rev-vdW-DF2": {"mean_bonds_Å": {"measured": {"Ga–Cl": 2.214, "Ga–N": 2.087}, "relaxed_crystal": {"Ga–Cl": 2.249, "Ga–N": 2.111}, "gas": {"Ga–Cl": 2.22, "Ga–N": 2.13}}, "crystal": {"density_g_per_cm3": 1.53, "short_contacts_between_molecules_Å": {"H···H": 2.08, "C···H": 2.69, "Cl···H": 2.76}, "space_group": "P2_1/c", "hall_symbol": "-P 2ybc", "cell_Å_and_degrees": [10.101, 13.657, 9.411, 90.0, 91.033, 90.0], "fractional_sites": "Ga 0.2437 0.4655 0.7051; Cl 0.0535 0.3947 0.7727; Cl 0.4120 0.3811 0.8049; N 0.2700 0.5765 0.5924; N 0.2316 0.5809 0.8731; N 0.2478 0.3931 0.4936; C 0.2955 0.6699 0.6578; C 0.2524 0.5708 0.4405; C 0.0971 0.6236 0.8736; C 0.2695 0.5490 0.0177; C 0.1701 0.3023 0.4771; C 0.3852 0.3738 0.4507; C 0.3272 0.6524 0.8154; C 0.1885 0.4720 0.4048; H 0.2098 0.7212 0.6459; H 0.3812 0.7085 0.6114; H 0.3472 0.5798 0.3829; H 0.1846 0.6285 0.3987; H 0.0971 0.6922 0.9362; H 0.0288 0.5714 0.9219; H 0.0630 0.6394 0.7644; H 0.2603 0.6098 0.0945; H 0.3720 0.5225 0.0192; H 0.2032 0.4891 0.0491; H 0.1742 0.2753 0.3667; H 0.0669 0.3162 0.5055; H 0.2115 0.2454 0.5479; H 0.3861 0.3492 0.3387; H 0.4274 0.3160 0.5186; H 0.4459 0.4402 0.4621; H 0.4267 0.6197 0.8277; H 0.3252 0.7217 0.8762; H 0.0822 0.4748 0.4287; H 0.1977 0.4538 0.2908"}, "gas": {"Ga(C8H20N3)Cl2": {"search": "The learned potential OrbMol-v2 relaxed 16 shaken starts, with any groups turned, and no other isomer tried. DFT relaxed the shape that it has in the crystal's start, and the potential's lowest. They ended within 0.3 kJ/mol.", "ligand_atoms_at_bonding_distance": "Ga has 2 Cl and 3 N", "dipole_D": 3.74, "structure_Å": "Ga -0.183 -0.129 -0.050; Cl -1.686 0.377 -1.604; Cl -0.683 -2.045 0.952; N 1.314 0.925 0.361; N -1.070 1.202 1.543; N 1.324 -1.023 -1.474; C 1.345 1.719 1.554; C 2.451 0.953 -0.511; C -1.462 2.496 0.954; C -2.200 0.632 2.294; C 0.768 -1.640 -2.688; C 2.171 -1.997 -0.759; C 0.125 1.353 2.405; C 2.087 0.205 -1.797; H 1.354 2.813 1.337; H 2.254 1.525 2.165; H 3.359 0.504 -0.042; H 2.740 1.990 -0.793; H -1.682 3.231 1.751; H -2.351 2.350 0.329; H -0.653 2.877 0.317; H -2.528 1.325 3.093; H -1.902 -0.327 2.734; H -3.037 0.455 1.603; H 1.579 -1.993 -3.354; H 0.144 -0.910 -3.217; H 0.139 -2.494 -2.400; H 3.049 -2.269 -1.376; H 1.579 -2.894 -0.541; H 2.510 -1.570 0.194; H 0.293 0.376 2.888; H -0.057 2.109 3.193; H 1.427 0.835 -2.415; H 2.992 -0.043 -2.387"}}}, "run_times": ["r²SCAN single point on a molecule, to choose its spin, in VASP (34 atoms): 67 s on 16 vCPUs (Intel Xeon).", "rev-vdW-DF2 relaxation of a crystal and its cell in VASP (136 atoms): 1,311 s on 16 vCPUs (Intel Xeon).", "single points on a crystal, up to r²SCAN+rVV10, in VASP (136 atoms): 715 s on 16 vCPUs (AMD EPYC).", "single points on a crystal, up to PBE0, in VASP (136 atoms): 2,158 s on 32 vCPUs (AMD EPYC).", "rev-vdW-DF2 single point on a molecule in its crystal's shape, in VASP (34 atoms): 74 s on 16 vCPUs (AMD EPYC).", "a search of a molecule's shapes, with the learned potential OrbMol-v2 (34 atoms): 36 s on 8 vCPUs (AMD EPYC).", "rev-vdW-DF2 relaxation of a molecule in VASP, 2 runs (34 atoms): 303 to 467 s each on 16 vCPUs (AMD EPYC, Intel Xeon).", "single points on a molecule, up to r²SCAN+rVV10, in VASP (34 atoms): 387 s on 16 vCPUs (AMD EPYC).", "single points on a molecule, up to PBE0, in VASP (34 atoms): 324 s on 16 vCPUs (Intel Xeon)."]}